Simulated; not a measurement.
{"formula": "CaLaMgAl2Si3O12(OH)", "space_group": "P2_1/m", "property": "lattice thermal conductivity", "of": {"temperature_K": 300}, "method": {"name": "the phonons' Boltzmann equation with three-phonon, four-phonon and isotope scattering, and wave-like tunnelling between branches, on forces from r²SCAN", "program": "The DFT code, phono3py 4.13 and FourPhonon 1.3, with our own scripts for the force constants", "known_error": "In our test of r²SCAN near 300 K on 44 crystals that are bonded in three dimensions, it lay typically 13% above single crystals' measured values and 50% above polycrystals', and one in ten was off by a factor of 2. None of those was a metal or a magnet, or held hydrogen."}, "notes": ["The crystal is taken as perfectly ordered, and any mixing of its elements on one kind of site, as in a solid solution, would usually lower the conductivity, and greatly if their masses differ widely.", "The conductivity is a mean over directions, for the perfect lattice as it is at 0 K, whether or not that survives to this temperature.", "The force constants were fitted to the forces in 70 randomly displaced supercells, with Born charges found by perturbation theory with r²SCAN.", "The strongest bonds set the cubic forces' share, which says little of a loosely held atom.", "The carriers' medians are weighted by the heat that each mode carries, and that of the free path needn't be the product of the other two. These medians follow whichever modes still carry the heat, so more scattering can raise them.", "Branches are counted from the lowest at each wavevector.", "The phonons' mesh has 105 wavevectors, and a listed mode's share of the heat is that of all its equivalent wavevectors together. The modes nearest Γ also stand for the longer waves that the mesh misses, so their shares, and those of the lowest frequencies, depend on the mesh.", "Tunnelling between branches is in the conductivity, and is left out of the shares of the heat and of the medians.", "Hydrogen's zero-point motion is large, and its effect on the force constants is left out. In our test, r²SCAN gave LiH 1.5 times its measured conductivity, and NaH 3 times a pressed pellet's.", "An element's sites are numbered in the order in which the structure lists them.", "Wavevectors q are in the reciprocal axes of the conventional cell.", "The remaining notes are on the crystal's structure and ground state.", "The gap in r²SCAN is typically 20 to 30% too narrow, by our tests."], "values": {"conductivity_W_per_m_K": 3.3, "conductivity_by_axis_W_per_m_K": {"a": 3.2, "b": 3.9, "c": 2.5}, "principal_conductivities_W_per_m_K": [2.5, 3.5, 3.9], "isotopically_pure_conductivity_W_per_m_K": 3.3, "conductivity_in_100_nm_grains_W_per_m_K": 2.6, "conductivity_by_axis_within_one_100_nm_grain_W_per_m_K": {"a": 2.4, "b": 3.3, "c": 2.1}, "frequency_below_which_heat_is_carried_in_100_nm_grains_cm-1": {"50%": 98, "90%": 429}, "percent_of_heat_by_the_lowest_three_branches_in_100_nm_grains": 38, "lattice_thermal_diffusivity_mm2_per_s": 1.3, "isochoric_heat_capacity_MJ_per_m3_K": 2.53, "heat_carriers": {"median_free_path_nm": 13, "median_speed_km_per_s": 3.0, "median_lifetime_ps": 4.5, "percent_of_heat_capacity_that_carries_half_the_heat": 0.64}, "frequency_below_which_heat_is_carried_cm-1": {"50%": 74, "90%": 363}, "percent_of_heat_by_frequency_cm-1": {"0 to 50": 21, "50 to 100": 41, "100 to 150": 12, "150 to 200": 7, "200 to 250": 4, "250 to 300": 3, "300 to 350": 2, "350 to 400": 2, "400 to 450": 2, "450 to 500": 2, "over 500": 4}, "percent_of_heat_by_branch": {"1": 15, "2": 27, "3": 5, "4": 12, "5": 6, "6": 1, "7 to 132": 34}, "modes_that_carry_the_most_heat": [{"branch": 2, "at": "q = (1/5, 0, 0)", "equivalent_wavevectors": 2, "frequency_cm-1": 37, "speed_km_per_s": 4.6, "lifetime_ps": 38, "percent_of_heat": 8.1}, {"branch": 4, "at": "q = (1/5, 0, 0)", "equivalent_wavevectors": 2, "frequency_cm-1": 67, "speed_km_per_s": 7.7, "lifetime_ps": 12, "percent_of_heat": 7.4}, {"branch": 2, "at": "q = (0, 1/7, 0)", "equivalent_wavevectors": 2, "frequency_cm-1": 41, "speed_km_per_s": 4.7, "lifetime_ps": 20, "percent_of_heat": 4.7}, {"branch": 2, "at": "q = (1/5, 0, −1/3)", "equivalent_wavevectors": 2, "frequency_cm-1": 53, "speed_km_per_s": 4.3, "lifetime_ps": 16, "percent_of_heat": 4.5}, {"branch": 1, "at": "q = (1/5, 1/7, 0)", "equivalent_wavevectors": 4, "frequency_cm-1": 50, "speed_km_per_s": 4.0, "lifetime_ps": 11, "percent_of_heat": 3.5}, {"branch": 1, "at": "q = (0, 1/7, 0)", "equivalent_wavevectors": 2, "frequency_cm-1": 34, "speed_km_per_s": 4.0, "lifetime_ps": 19, "percent_of_heat": 3.1}, {"branch": 5, "at": "q = (1/5, 1/7, 0)", "equivalent_wavevectors": 4, "frequency_cm-1": 98, "speed_km_per_s": 5.4, "lifetime_ps": 4.5, "percent_of_heat": 2.5}, {"branch": 2, "at": "q = (0, 0, 1/3)", "equivalent_wavevectors": 2, "frequency_cm-1": 47, "speed_km_per_s": 3.6, "lifetime_ps": 13, "percent_of_heat": 2.4}], "heat_capacity_weighted_anharmonic_linewidth_percent_of_frequency": 1.8, "cubic_forces_at_classical_thermal_displacements_percent_of_harmonic": 14, "four_phonon_percent_of_heat_carrying_phonons_scattering": 10, "tunnelling_percent_of_conductivity": 22}, "structure": {"cell": {"a": 8.921, "b": 5.667, "c": 10.113, "beta": 114.45}, "sites": [["Ca", "2e", 0.2368, 0.25, 0.348], ["La", "2e", 0.4071, 0.25, 0.0741], ["Mg", "2e", 0.2922, 0.25, 0.711], ["Al", "2a", 0, 0, 0], ["Al", "2c", 0, 0, 0.5], ["H", "2e", 0.0552, 0.25, 0.8183], ["Si", "2e", 0.6643, 0.25, 0.4612], ["Si", "2e", 0.6846, 0.25, 0.7821], ["Si", "2e", 0.8178, 0.25, 0.1815], ["O", "2e", 0.0465, 0.25, 0.6253], ["O", "2e", 0.079, 0.25, 0.9226], ["O", "2e", 0.4884, 0.25, 0.3259], ["O", "2e", 0.535, 0.25, 0.8295], ["O", "2e", 0.6233, 0.25, 0.6058], ["O", "2e", 0.9367, 0.25, 0.0926], ["O", "2e", 0.9565, 0.25, 0.3519], ["O", "4f", 0.2058, 0.5114, 0.1567], ["O", "4f", 0.2347, 0.5071, 0.5352], ["O", "4f", 0.3058, 0.5246, 0.8588]], "relaxed_in": "r²SCAN", "starting_structure": "a calculated one from the Materials Project"}, "ground_state": {"method": "r²SCAN", "program": "dft", "energy_above_hull_meV_per_atom": 0, "magnetic_order": "none"}, "notes_on_the_results": {"notes": ["The direction of the lowest principal value lies 11° from c.", "The conductivity would be 14% higher without four-phonon scattering, and unchanged in the relaxation-time approximation.", "Our own correction for the longest sound waves, which phono3py's mesh samples poorly, gives 14% of the conductivity.", "The grains' walls are taken to scatter every phonon. The conductivity in grains includes 0.73 W/(m K) of tunnelling, which was calculated again with the walls' scattering added to the modes' widths. The values by axis within one grain include tunnelling.", "Tunnelling isn't calculated again for the mean values without four-phonon scattering and with one isotope of each element, but is held at 0.72 W/(m K).", "By the fitted force constants, the lowest optical mode at Γ is 53 cm⁻¹, moving the atoms mostly along b, with 58% of its kinetic energy on La and 28% on O (16% on O4); and the lowest mode of the waves that double the cell, at q = (0, 0, 1/2), is 47 cm⁻¹, moving the atoms mostly along b, with 86% of its kinetic energy on La and 10% on O. A mode can be low because its atoms are heavy, so these shares needn't show which atom is held most loosely.", "A separate calculation of its harmonic spectrum, by frozen waves, found no imaginary mode at its own wavevectors."]}, "run_times": {"this_property": ["Drawing of randomly displaced supercells: 7 s on 4 vCPUs (Intel Xeon).", "r²SCAN single point, 74 runs: from 11 s (132 atoms, 4 k-points) to 49 s (220 atoms, 4 k-points) on 16 vCPUs, summing to 31 min.", "r²SCAN DFPT permittivity and Born charges with their ground state (44 atoms, 24 k-points, further k-points of its own for the field's response): 28 s on 16 vCPUs (AMD EPYC).", "phono3py and FourPhonon, phonon Boltzmann transport with three-phonon scattering and randomly sampled four-phonon processes, after a fit of force constants to given forces (44 atoms, 105 three-phonon q-points): 20 min on 16 vCPUs (AMD EPYC).", "Together these used 14 vCPU-hours."]}}